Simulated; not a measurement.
{"formula": "GaAlTe3", "space_group": "Cc", "property": "point defect", "of": {"defect": "Si on Ga's site"}, "method": {"name": "r²SCAN+rVV10 supercell at one k-point, searched from several starting structures in PBEsol, corrected for its size, and set against HSE06's band edges", "program": "VASP 6.6.1, with our DFT code for the band edges and the permittivity, and pydefect 0.10.1 for the correction"}, "notes": ["Charges from +1 to −1 were calculated, in a supercell of 50 atoms whose images lie 11.7 Å apart. There, at one mean-value k-point, away from Γ, VASP relaxed twelve defect structures with PBEsol, and then, with r²SCAN+rVV10, the best at each charge that the defect held. A relaxation stops, often at its first step in the second functional, once it is predicted to gain under 4 meV more in the first or 8 meV in the second, and that gain is counted. One that runs out of steps may have up to 50 meV left. The size correction (after Kumagai and Oba) uses a static permittivity of 10.7 to 13.4 by axis.", "Only the nearest neighbours are listed, so longer bonds may be left out.", "The remaining notes are on the crystal's structure and ground state.", "Without spin–orbit coupling, a narrow gap in r²SCAN+rVV10 of a compound of Sb, Te, Hg or Tl can be too wide as well as too narrow.", "With spin–orbit coupling a gap in r²SCAN+rVV10 is usually too narrow, so it needn't be nearer the real one than the gap without."], "caution": "Some of these results are doubtful; see the notes after them.", "values": {"host_band_gap_eV": 1.4, "stable_charges": [1, -1], "further_charges_may_be_stable": true, "transition_levels": [{"charges": "+1/-1", "above_valence_band_eV": 1.06, "below_conduction_band_eV": 0.34}], "formation_energy_with_fermi_level_at_valence_band_top_eV": {"+1": 0.14, "0": 1.26, "-1": 2.25}, "formation_energy_with_fermi_level_in_mid_gap_eV": 0.84, "growth_for_these_energies": {"favours_the_defect": "most", "chemical_potentials_from_elements_at_0_K_eV": {"Si": -0.03, "Ga": -0.67}, "in_equilibrium_with": ["solid Al₂Te₃ from the Materials Project", "solid Ga₂Te₃ from the Materials Project", "solid AlSiTe₃ from the Materials Project"]}, "capture_of_a_carrier": {"charge_before": -1, "captures": "hole", "zero_phonon_line_eV": 1.0, "relaxation_energy_eV": 0.66, "mean_phonon_energy_meV": null, "huang_rhys_factor": null, "classical_barrier_to_nonradiative_capture_eV": null, "emission_peak_if_radiative_eV": null, "emission_width_at_300_K_eV": null}}, "structure": {"cell": {"a": 7.243, "b": 12.686, "c": 7.218, "beta": 108.55}, "sites": [["Ga", "4a", 0, 0.2505, 0], ["Al", "4a", 0.0284, 0.0866, 0.5042], ["Te", "4a", 0.3623, 0.4225, 0.6183], ["Te", "4a", 0.3894, 0.2375, 0.1119], ["Te", "4a", 0.3994, 0.083, 0.6456]], "relaxed_in": "r²SCAN+rVV10", "starting_structure": "a calculated one, made by putting other elements into a structure from the Materials Project or the Crystallography Open Database and relaxing it with the learned potential PET-OMat"}, "ground_state": {"method": "r²SCAN+rVV10", "program": "our DFT code", "energy_above_hull_meV_per_atom": 2, "magnetic_order": "none"}, "notes_on_the_results": {"notes": ["Aligned by the mean electrostatic potential, HSE06's valence-band top lies 0.23 eV below r²SCAN+rVV10's, and its conduction-band bottom 0.19 eV above r²SCAN+rVV10's, whose gap is 0.98 eV with the supercell's settings. These values leave out spin–orbit coupling, which narrows the ground state's gap by 0.15 eV. Unless it is said below, a deep level stays put while those edges move, so its depth changes by that edge's shift.", "The level (+1/−1) takes more than one electron at once, but there the charge 0 lies 0.06 eV higher, so near that a negative U isn't shown.", "At a charge of +1, it has 4 Te at 2.48 to 2.60 Å, where Ga had 4 Te at 2.57 to 2.68 Å. At a charge of −1, it has 3 Te at 2.56 to 2.66 Å and 1 Al at 2.77 Å, where Ga had 4 Te at 2.57 to 2.68 Å (of which 1 Te is now 4.29 Å away), and lies 1.7 Å off the site.", "These energies put the crystal 2 meV per atom above its competing phases of other formulas, which is within the functional's error, so it is taken as level with them, which narrows the chemical potentials' range or fixes them.", "At a charge of −1 the defect can capture a hole from the valence-band top, which frees 1.00 eV. The atoms then rearrange, by 9.9 amu^½ Å in mass-weighted distance, and give 0.66 eV to phonons, so the emission peaks at 0.33 eV. Of that relaxation, 0.04 eV is the correction for the cell's size, mostly for the ions' polarisation beyond it. The motion and its forces are only those within the cell. An atom moves by 1.5 Å or more, so that distance is too long if a like site lies nearer. By the forces that set off that motion, the phonons' mean energy is 13 meV, and so the Huang–Rhys factor is 52. That makes the band 0.22 eV wide at half its height in the cold, and 0.44 eV at 300 K. The two states' parabolas cross 0.04 eV up, which is the classical barrier to capture without light. Any error in HSE06's gap passes into these energies. This capture is at the level (0/−1), 1.00 eV above the valence-band top and 0.41 eV below the conduction-band bottom. That isn't among the levels above, since the state at a charge of 0 misses being stable by 0.06 eV where it comes nearest. In that state, with one unpaired electron and 62% of the atoms' spin on one Si and two Te, it has 4 Te at 2.55 to 2.73 Å, where Ga had 4 Te at 2.57 to 2.68 Å. One pair of parabolas doesn't describe so long a move, so the phonons' energy, the Huang–Rhys factor and the barrier can't be trusted. By these energies so much of what the capture frees goes to phonons that it would hardly give light, so its peak and width are only for information. In our tests in GaN, this method's emission peaks were 0.15 to 0.9 eV too low.", "These further numbers aren't settled. At a charge of 0 the search for a trapped electron found one that is bound by 0.32 eV, but only 25% of it lies on its leading atom. The distortion that traps the electron costs 0.33 eV, so that its light would peak at 0.75 eV."], "on_the_method": {"known_error": "Twenty donors' levels were 0.15 eV from measured ones on average, but the seven deeper than 0.1 eV were 0.4 off and the worst 1.4; formation energies were 0.5 eV off for Schottky and Frenkel pairs, nearly all in halides, and a like calculation of neutral oxygen vacancies was 0.8 eV off."}}, "run_times": {"this_property": ["Our DFT code, r²SCAN single point, 2 runs (10 atoms): 13 s (36 k-points) and 28 s (5×5×5 k-mesh) on 4 vCPUs.", "Our DFT code, r²SCAN single point with band energies (10 atoms, 36 k-points, bands at 79 k-points): 13 s on 16 vCPUs (AMD EPYC).", "Our DFT code, r²SCAN single point with band energies, 3 runs (10 atoms, 36 k-points): from 18 s (bands at 10 k-points) to 29 s (bands at 45 k-points) on 4 vCPUs (AMD EPYC), summing to 69 s.", "Our DFT code, HSE06 single point with band energies (10 atoms, 60 k-points, bands at 4 k-points): 3.8 min on 16 vCPUs (Intel Xeon).", "Our DFT code, r²SCAN single point with band energies (10 atoms, 4×4×4 k-mesh, bands at 4 k-points): 19 s on 4 vCPUs (Intel Xeon).", "Our DFT code, r²SCAN DFPT Γ-point phonons, permittivity and Born charges with their ground state (10 atoms, 80 k-points, 7×7×7 k-mesh for the density and further k-points of its own for the field's response): 6.0 min on 16 vCPUs (Intel Xeon).", "pydefect, finite-size charge corrections, 18 runs: 2 s each on 4 vCPUs (AMD EPYC), summing to 36 s.", "Its runs, timed or not, include those on the perfect crystal, and any on an element, but not those behind its hull of competing phases."]}}